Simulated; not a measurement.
{"series": "elimination from an adsorbed fragment, as the site's atoms change (reaction: GeCl₃* + H* → GeCl₂* + HCl(g); crystal: Si; face: (001)-2×1; cover of the other sites: H; site: the two atoms of one dimer)", "what_changes": "the site's atoms", "about": "These values are gathered from the members' own records, and the series may have further members that aren't given here. A pair of members is compared in the methods that have both. The methods disagree on it if two put it in opposite orders, each by more than any stated margin, and it's otherwise too close to tell if one is within that margin. Signs are counted likewise. A percentage is null where the mean size is within the margin. Agreement between methods doesn't show that they're right.", "quantities": [{"quantity": "the largest rise on the whole way from the reactants to the products, any desorption included, in eV", "methods_and_checks": [{"for": ["at the two atoms of one dimer (Ge–GeCl₃ and Ge–H)"], "about": "Plane-wave PAW DFT on slabs in VASP 6.6.1, with no zero-point terms. A learned potential proposed the structures, r²SCAN+rVV10 converged them, and any other method is a single point on those. This sort of step hasn't been checked against measurements. Where 17 of our saddles' energies from the gas were set against experiments, mostly for small molecules on silicon and metals, r²SCAN+rVV10 was off by 0.38 eV on average (70% of their mean size), and too low in 16. On the same structures the error was 0.30 eV (55%) in rev-vdW-DF2, 0.28 eV (51%) in RPBE. These checks, and any counts of repeated searches, are from calculations in our DFT code, another code. On our DFT code's structures for 81 cases, VASP's barriers and energies differed from that code's by a mean 0.016 eV in r²SCAN+rVV10 (1.4% of their mean size), by 0.009 eV or less in HSE06-D3(BJ) and RPBE (under 1%), and by 0.031 eV in rev-vdW-DF2 (3%). In the 38 quickest of 64 cases that were repeated whole, r²SCAN+rVV10's values differed by a median 0.013 eV (1%). But three of those searches ended with another path or site, and had values up to fourfold, or 1.5 eV, apart. RPBE has no dispersion term, so can put a state that dispersion binds, as it does a large adsorbed molecule, far too high. The methods' agreement is therefore also counted without it."}, {"for": ["at the two atoms of one dimer (Si–GeCl₃ and Si–H)"], "about": "Plane-wave PAW DFT on slabs in VASP 6.6.1, with no zero-point terms. A learned potential proposed the structures, r²SCAN+rVV10 converged them, and any other method is a single point on those. This sort of step hasn't been checked against measurements. Where 17 of our saddles' energies from the gas were set against experiments, mostly for small molecules on silicon and metals, r²SCAN+rVV10 was off by 0.38 eV on average (70% of their mean size), and too low in 16. On the same structures the error was 0.30 eV (55%) in rev-vdW-DF2, 0.28 eV (51%) in RPBE. These checks, and any counts of repeated searches, are from calculations in our DFT code, another code. On our DFT code's structures for 81 cases, VASP's barriers and energies differed from that code's by a mean 0.016 eV in r²SCAN+rVV10 (1.4% of their mean size), by 0.009 eV or less in HSE06-D3(BJ) and RPBE (under 1%), and by 0.031 eV in rev-vdW-DF2 (3%). In the 38 quickest of 64 cases that were repeated whole, r²SCAN+rVV10's values differed by a median 0.013 eV (1%). But three of those searches ended with another path or site, and had values up to fourfold, or 1.5 eV, apart. RPBE has no dispersion term, so can put a state that dispersion binds, as it does a large adsorbed molecule, far too high. The methods' agreement is therefore also counted without it. A value “on a cluster” is a hybrid's on the slab, corrected to the named method on a cluster that is cut from it, and so isn't independent of that hybrid's."}], "members": [{"member": "at the two atoms of one dimer (Ge–GeCl₃ and Ge–H)", "note": "Its own record lists a doubt. One of its bonds parts where no saddle was located, so its value may be too low. Its saddle is very loose, or another motion's.", "r²SCAN+rVV10": 2.6, "HSE06-D3(BJ)": 2.59, "rev-vdW-DF2": 2.09, "RPBE": 1.96}, {"member": "at the two atoms of one dimer (Si–GeCl₃ and Si–H)", "note": "Its own record lists a doubt. Its largest rise ends at a product far above its lowest.", "r²SCAN+rVV10": 3.15, "CCSD(T) on a cluster": 3.25, "HSE06-D3(BJ)": 3.09, "rev-vdW-DF2": 2.75, "RPBE": 2.51, "ωB97M-V on a cluster": 3.16}], "agreement": {"margin": 0.03, "all methods but RPBE and CCSD(T) on a cluster and ωB97M-V on a cluster": {"on_each_member's_sign": {"agree": 2, "disagree": 0}, "on_each_pair's_order": {"agree": 1, "disagree": 0}}, "all methods": {"on_each_member's_sign": {"agree": 2, "disagree": 0}, "on_each_pair's_order": {"agree": 1, "disagree": 0}}, "HSE06-D3(BJ) against r²SCAN+rVV10": {"on_each_member's_sign": {"agree": 2, "disagree": 0}, "on_each_pair's_order": {"agree": 1, "disagree": 0}, "mean_difference": -0.035, "mean_absolute_difference_as_percent_of_the_mean_size": 1.2, "mean_absolute_difference_in_changes_between_members_as_percent_of_their_mean_size": 9.1}, "rev-vdW-DF2 against r²SCAN+rVV10": {"on_each_member's_sign": {"agree": 2, "disagree": 0}, "on_each_pair's_order": {"agree": 1, "disagree": 0}, "mean_difference": -0.455, "mean_absolute_difference_as_percent_of_the_mean_size": 15.8, "mean_absolute_difference_in_changes_between_members_as_percent_of_their_mean_size": 20.0}, "RPBE against r²SCAN+rVV10": {"on_each_member's_sign": {"agree": 2, "disagree": 0}, "on_each_pair's_order": {"agree": 1, "disagree": 0}, "mean_difference": -0.64, "mean_absolute_difference_as_percent_of_the_mean_size": 22.3, "mean_absolute_difference_in_changes_between_members_as_percent_of_their_mean_size": 0.0}}}]}